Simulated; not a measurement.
{"material": "Cmc2₁ WP₂(010) on P6₃/mmc Mg(10-10)", "family": "joints between two conductors", "design": {"substrate": "Mg", "film": "WP2", "fit": 1}, "method": "One abrupt interface between two stoichiometric slabs in vacuum, at 0 K, with the film strained to the substrate. Indices are on the axes of each space group's standard setting. Each crystal was relaxed beforehand in r²SCAN+rVV10 in VASP. The learned potential PET-MAD ranked its faces and endings, and with D3 chose the arrangement, and but for magnetic metals and some other magnets set the film's thinning and inner displacements and each slab's far face, which DFT holds as they are. r²SCAN+rVV10 in our DFT code (PAW, 480 eV, dipole correction) relaxed up to 6 Å on each side of the interface, and the same atoms of each slab alone, for up to three pairs of endings. The values are those of the pair with the highest work of separation less the cost of its two cuts, which is the potential's less what the bare slabs gain in DFT.", "check_against_measurements": {"summary": "The works were compared with published values for 30 pairs. The 6 pairs of solid elements, whose values rest on estimated surface energies, were 0.27 J/m² off (root mean square), but the 24 of a metal on a carbide, nitride or boride, mostly measured as liquid drops and then raised by 28% (the median by which the solid metals' calculated surface energies exceed their liquids' measured surface tensions), were 1.3 J/m² too high on average, and their differences hardly beat predicting none (1.15 against 1.26 J/m²). The work functions of 41 faces, nearly all of elements, were 0.31 eV off, and 0.11 eV too low on average. Works between other compounds, and the distance, are unchecked. About a fifth of the library was added after this comparison: most of its magnets, ordered alloys and semimetals, every crystal of over 24 atoms, and those with Pr, Nd or a noble gas.", "properties": {"work of separation": {"bar": "missed, with an error in a change of 1.18 J/m², against a bar of 0.45 and 1.44 for predicting no change", "least_change_taken_as_resolved": "1.45 J/m²"}, "contact potential": {"bar": "missed, with an error in a change of 0.41 eV, against a bar of 0.30 and 0.82 for predicting no change", "least_change_taken_as_resolved": "0.45 eV"}}}, "warnings": ["Nothing tests how far the two crystals would react in time, or whether this interface could be grown. Other faces, endings or oxygen contents can give very different values."], "caution": "Some of these results are doubtful; see the notes after them.", "substrate": {"formula": "Mg", "space_group": "P6_3/mmc", "lattice_lengths_A": [3.142, 3.142, 5.236], "face": "(10-10)", "cells_in_the_ending": 1, "outer_planes_before_relaxing": "Mg, Mg at 0.9 Å, Mg at 2.7 Å", "bare_work_function_eV": 3.64}, "film": {"formula": "WP2", "space_group": "Cmc2_1", "lattice_lengths_A": [3.172, 11.144, 4.972], "face": "(010)", "cells_in_the_ending": 1, "outer_planes_before_relaxing": "P, WP at 1.3 Å", "on_the_relaxed_bare_face": "each element's outermost atom lies at a depth of 0.0 Å for P and 1.3 Å for W", "note": "The lattice lengths are the unstrained crystal's, and the bare levels the strained film's.", "bare_work_function_eV": 4.87}, "fit": "5 cells of WP₂(010) on 5 of Mg(10-10), with [201] along [2-423], in 82.3 Å² and 140 atoms; the film is strained by +3.3% and +0.9% in the plane and −0.9% along its normal", "values": {"work_of_separation_J_per_m2": 1.73, "shortest_distance_across_A": 2.5, "contact_potential_eV": 1.23}, "standard_errors": {}, "definitions": {"work_of_separation_J_per_m2": "The energy to part the interface into two relaxed slabs, with the film still strained.", "shortest_distance_across_A": "The shortest distance between an atom of the substrate and one of the film.", "contact_potential_eV": "The film's work function less the substrate's, on the bare faces that join."}, "search": ["the learned potential PET-MAD, with D3's dispersion, relaxed 32 placings, and has a work of separation of 2.09 J/m² for this one", "Mg ends, before relaxing and in one cell of its face, in Mg, Mg at 0.9 Å, Mg at 2.7 Å", "WP₂ ends, before relaxing and in one cell of its face, in P, WP at 1.3 Å"], "other_endings": [], "bonding": "shortest distance across 2.50 Å (P–Mg, the film's atom first); contacts within 1.17 times their covalent radii and 0.7 Å of both atoms' shortest: P–Mg 25.5 per nm² at 2.50–2.86 Å, W–Mg 12.2 per nm² at 3.05–3.28 Å", "structure": {"cell_A": [[-6.284, 5.236, 0.0], [-9.425, -5.236, 0.0], [0.0, 0.0, 43.2]], "symbols": "Mg Mg Mg Mg Mg Mg Mg Mg Mg Mg Mg Mg Mg Mg Mg Mg Mg Mg Mg Mg Mg Mg Mg Mg Mg Mg Mg Mg Mg Mg Mg Mg Mg Mg Mg Mg Mg Mg Mg Mg Mg Mg Mg Mg Mg Mg Mg Mg Mg Mg P W P P W P P W P P W P P W P P W P P W P P W P P W P P W P P W P P W P P W P P W P P W P P W P P W P P W P P W P P W P P W P P W P P W P P W P P W P P W P P W P P W P P W P P W P", "substrate_atoms": 50, "positions_from_the_learned_potential_A": [[-3.15, -1.31, 7.34], [-11.0, 1.31, 8.1], [-4.72, -1.31, 10.03], [-12.57, 1.31, 10.88], [-3.14, -1.31, 12.73], [-11.0, 1.31, 13.64], [-4.77, -1.32, 15.74], [-12.56, 1.41, 16.16], [-2.63, -1.04, 18.25], [-11.13, 2.08, 19.16], [-6.29, 3.92, 7.34], [-7.86, 1.31, 8.1], [-7.86, 3.93, 10.03], [-9.43, 1.31, 10.88], [-6.28, 3.93, 12.73], [-7.85, 1.31, 13.64], [-7.76, 3.82, 15.47], [-9.53, 1.34, 16.22], [-6.11, 3.18, 19.22], [-8.11, 1.06, 18.59], [-12.57, -1.31, 7.34], [-4.72, 1.31, 8.1], [-4.72, 3.93, 10.03], [-6.29, 1.31, 10.88], [-12.57, -1.31, 12.73], [-4.71, 1.31, 13.64], [-14.08, -1.35, 15.65], [-6.17, 1.33, 16.46], [-3.14, 2.24, 18.49], [-5.41, -0.02, 19.24], [-9.43, -1.31, 7.34], [-1.57, 1.31, 8.1], [-11.0, -1.31, 10.03], [-3.14, 1.31, 10.88], [-9.43, -1.31, 12.73], [-11.0, -3.93, 13.64], [-11.04, -1.37, 15.87], [-3.09, 1.07, 16.01], [-10.47, -0.97, 19.2], [-9.91, -4.19, 19.36], [-6.29, -1.31, 7.34], [-7.86, -3.93, 8.1], [-7.86, -1.31, 10.03], [-9.43, -3.93, 10.88], [-6.28, -1.31, 12.73], [-7.85, -3.93, 13.64], [-7.93, -1.24, 15.46], [-9.42, -3.99, 16.43], [-7.62, -2.08, 18.33], [-13.38, -0.01, 18.44], [-11.21, 2.1, 35.86], [-3.93, -1.3, 34.52], [-7.97, 2.76, 34.56], [-10.52, 2.24, 32.82], [-12.09, 0.28, 32.65], [-8.87, 2.59, 31.46], [-11.1, 0.51, 30.32], [-9.9, 2.35, 29.16], [-7.68, 1.17, 28.89], [-10.2, 0.64, 27.36], [-6.14, -3.41, 27.09], [-8.59, 1.02, 25.94], [-11.4, 2.06, 24.8], [-3.93, -1.3, 23.62], [-8.0, 2.75, 23.4], [-10.5, 2.24, 21.79], [-12.07, 0.28, 21.63], [-8.74, 2.67, 20.42], [-9.95, -4.19, 35.86], [-8.96, -2.34, 34.52], [-6.71, -3.52, 34.56], [-9.26, -4.05, 32.82], [-1.41, -0.77, 32.65], [-7.61, -3.7, 31.46], [-6.7, 4.7, 30.32], [-8.65, -3.93, 29.16], [-12.71, 0.12, 28.89], [-5.8, 4.83, 27.36], [-1.74, 0.78, 27.09], [-13.62, -0.02, 25.94], [-10.15, -4.23, 24.8], [-8.96, -2.35, 23.63], [-6.74, -3.53, 23.41], [-9.23, -4.04, 21.84], [-1.39, -0.76, 21.65], [-7.47, -3.65, 20.42], [-5.56, 0.0, 35.86], [-4.56, 1.85, 34.52], [-2.32, 0.67, 34.56], [-4.87, 0.14, 32.82], [-6.44, -1.82, 32.65], [-3.22, 0.49, 31.46], [-5.45, -1.59, 30.32], [-4.25, 0.26, 29.16], [-2.03, -0.93, 28.89], [-4.54, -1.45, 27.36], [-6.77, -0.27, 27.09], [-2.94, -1.07, 25.94], [-5.75, -0.04, 24.8], [-4.57, 1.84, 23.62], [-2.35, 0.67, 23.4], [-4.85, 0.14, 21.8], [-6.41, -1.82, 21.65], [-3.07, 0.5, 20.4], [-10.58, -1.04, 35.86], [-9.59, 0.8, 34.52], [-7.34, -0.38, 34.56], [-9.89, -0.9, 32.82], [-11.46, -2.86, 32.65], [-8.24, -0.56, 31.46], [-10.47, -2.63, 30.32], [-9.27, -0.79, 29.16], [-7.05, -1.97, 28.89], [-9.57, -2.5, 27.36], [-11.79, -1.31, 27.09], [-7.96, -2.12, 25.94], [-10.78, -1.09, 24.8], [-9.59, 0.79, 23.62], [-7.37, -0.38, 23.4], [-9.89, -0.92, 21.81], [-11.46, -2.87, 21.62], [-8.11, -0.59, 20.44], [-6.18, 3.14, 35.86], [-14.62, -0.25, 34.52], [-12.37, -1.43, 34.56], [-5.49, 3.29, 32.82], [-7.06, 1.32, 32.65], [-13.27, -1.6, 31.46], [-6.07, 1.55, 30.32], [-4.88, 3.4, 29.16], [-12.08, -3.02, 28.89], [-5.17, 1.69, 27.36], [-7.39, 2.87, 27.09], [-3.56, 2.07, 25.94], [-6.38, 3.1, 24.8], [-14.62, -0.25, 23.63], [-12.4, -1.43, 23.4], [-5.5, 3.27, 21.81], [-7.06, 1.32, 21.62], [-13.16, -1.56, 20.46]], "relaxed_positions_A": [[-3.15, -1.31, 7.34], [-11.0, 1.31, 8.1], [-4.72, -1.31, 10.03], [-12.57, 1.31, 10.88], [-3.14, -1.31, 12.73], [-11.0, 1.31, 13.64], [-4.78, -1.31, 15.75], [-12.57, 1.43, 16.21], [-2.66, -1.05, 18.29], [-11.17, 2.06, 19.17], [-6.29, 3.92, 7.34], [-7.86, 1.31, 8.1], [-7.86, 3.93, 10.03], [-9.43, 1.31, 10.88], [-6.28, 3.93, 12.73], [-7.85, 1.31, 13.64], [-7.77, 3.8, 15.48], [-9.55, 1.34, 16.27], [-6.16, 3.19, 19.24], [-8.15, 1.06, 18.67], [-12.57, -1.31, 7.34], [-4.72, 1.31, 8.1], [-4.72, 3.93, 10.03], [-6.29, 1.31, 10.88], [-12.57, -1.31, 12.73], [-4.71, 1.31, 13.64], [-14.07, -1.35, 15.64], [-6.18, 1.33, 16.53], [-3.19, 2.24, 18.55], [-5.44, -0.03, 19.26], [-9.43, -1.31, 7.34], [-1.57, 1.31, 8.1], [-11.0, -1.31, 10.03], [-3.14, 1.31, 10.88], [-9.43, -1.31, 12.73], [-11.0, -3.93, 13.64], [-11.04, -1.37, 15.94], [-3.09, 1.08, 16.06], [-10.5, -0.96, 19.22], [-9.96, -4.17, 19.39], [-6.29, -1.31, 7.34], [-7.86, -3.93, 8.1], [-7.86, -1.31, 10.03], [-9.43, -3.93, 10.88], [-6.28, -1.31, 12.73], [-7.85, -3.93, 13.64], [-7.94, -1.23, 15.48], [-9.43, -4.02, 16.45], [-7.63, -2.09, 18.36], [-13.4, 0.0, 18.49], [-11.2, 2.1, 35.94], [-3.92, -1.29, 34.6], [-7.96, 2.77, 34.64], [-10.51, 2.25, 32.9], [-12.08, 0.28, 32.73], [-8.86, 2.59, 31.54], [-11.09, 0.51, 30.4], [-9.89, 2.36, 29.24], [-7.67, 1.18, 28.97], [-10.18, 0.65, 27.44], [-6.12, -3.4, 27.17], [-8.58, 1.03, 26.02], [-11.39, 2.07, 24.88], [-3.91, -1.29, 23.69], [-7.97, 2.76, 23.47], [-10.47, 2.24, 21.87], [-12.06, 0.29, 21.72], [-8.77, 2.68, 20.52], [-9.94, -4.18, 35.94], [-8.95, -2.34, 34.6], [-6.7, -3.51, 34.64], [-9.25, -4.04, 32.9], [-1.39, -0.76, 32.73], [-7.6, -3.69, 31.54], [-6.69, 4.7, 30.4], [-8.63, -3.92, 29.24], [-12.69, 0.13, 28.97], [-5.79, 4.84, 27.44], [-1.72, 0.79, 27.17], [-13.6, -0.02, 26.02], [-10.13, -4.22, 24.89], [-8.94, -2.34, 23.7], [-6.71, -3.52, 23.48], [-9.2, -4.03, 21.9], [-1.37, -0.76, 21.74], [-7.5, -3.65, 20.51], [-5.54, 0.01, 35.94], [-4.55, 1.85, 34.6], [-2.3, 0.68, 34.64], [-4.85, 0.15, 32.9], [-6.42, -1.81, 32.73], [-3.2, 0.5, 31.54], [-5.43, -1.58, 30.4], [-4.23, 0.27, 29.24], [-2.01, -0.92, 28.97], [-4.53, -1.44, 27.44], [-6.75, -0.26, 27.17], [-2.92, -1.06, 26.02], [-5.73, -0.03, 24.88], [-4.54, 1.85, 23.7], [-2.32, 0.68, 23.48], [-4.82, 0.15, 21.88], [-6.39, -1.82, 21.73], [-3.1, 0.5, 20.5], [-10.57, -1.04, 35.94], [-9.58, 0.81, 34.6], [-7.33, -0.37, 34.64], [-9.88, -0.9, 32.9], [-11.45, -2.86, 32.73], [-8.23, -0.55, 31.54], [-10.46, -2.63, 30.4], [-9.26, -0.78, 29.24], [-7.04, -1.97, 28.97], [-9.56, -2.49, 27.44], [-11.78, -1.31, 27.17], [-7.95, -2.11, 26.02], [-10.77, -1.08, 24.88], [-9.57, 0.8, 23.69], [-7.35, -0.37, 23.47], [-9.86, -0.91, 21.88], [-11.44, -2.86, 21.72], [-8.14, -0.59, 20.54], [-6.17, 3.15, 35.94], [-14.6, -0.24, 34.6], [-12.36, -1.42, 34.64], [-5.48, 3.29, 32.9], [-7.05, 1.33, 32.73], [-13.26, -1.6, 31.54], [-6.06, 1.56, 30.4], [-4.86, 3.41, 29.24], [-12.07, -3.01, 28.97], [-5.16, 1.7, 27.44], [-7.38, 2.88, 27.17], [-3.55, 2.08, 26.02], [-6.37, 3.11, 24.88], [-14.6, -0.25, 23.7], [-12.38, -1.42, 23.47], [-5.47, 3.28, 21.89], [-7.04, 1.32, 21.71], [-13.18, -1.55, 20.55]], "largest_force_eV_per_A": 0.024}, "notes_on_the_results": {"warnings": ["The joined cell has rearranged, moving an atom of Mg in Mg by 1.7 Å, and another search could end elsewhere."]}, "run_times": ["structure search with the learned potential PET-MAD and D3 (140 atoms): 197 s on 16 vCPUs (Intel Xeon).", "r²SCAN+rVV10 relaxation of a slab in our DFT code, 3 runs (50 to 140 atoms): 34 to 218 s each on 16 vCPUs (AMD EPYC).", "r²SCAN+rVV10 single point of a slab in our DFT code, 3 runs (50 to 140 atoms): 37 to 240 s each on 16 vCPUs (AMD EPYC)."]}